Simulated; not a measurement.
{"formula": "Ca2NpO5", "space_group": "Cmcm", "property": "relaxed structure and formation energy", "method": {"name": "r²SCAN", "program": "dft", "known_error": "On compounds of Pa to Cm in our tests, with or without rVV10, it missed over 50 measured formation enthalpies by 0.07 to 0.08 eV per atom and 147 volumes by 2.2% on average."}, "notes": ["A learned potential took the relaxation's first steps, and DFT finished it. No distortion of lower symmetry was looked for, except any that an order of spins or orbitals brings, so the crystal may be unstable against one.", "The values with spin–orbit coupling rest on a further run, with no atom moved and the spins started along c. All the others leave it out. With Pa to Cm we haven't tested the coupling's effect on the formation energy against measurement, and it can differ much between functionals and between programs.", "The hull is built from a list of measured and predicted phases of these elements, in the same method. Most of those were relaxed by a learned potential and then loosely by DFT, which in a few left the potential's cell as it was.", "In our tests the cohesive energies of Th to Cm missed by up to 1 eV per atom.", "A label such as O1 counts that element's sites, in the structure's order.", "The formation energy is relative to fcc Ca, α-Np and O₂ molecules.", "A partly filled 5f shell has several states in r²SCAN, and a calculation can end in one that is up to 0.1 eV per atom above the lowest, with another gap and another ranking of the magnetic orders.", "The moments on neptunium are the spins alone, without the orbital moment, which opposes the spin and is usually as large or larger. The real moments on neptunium, and their order, may be quite different, or they may vanish.", "Neptunium has no stable isotope, so this crystal is radioactive.", "With spin–orbit coupling a gap in r²SCAN is usually too narrow, so it needn't be nearer the real one than the gap without.", "r²SCAN can choose the wrong magnetic order, or give one to a crystal that really has none."], "caution": "Some of these results are doubtful; see the notes after them.", "structure": {"cell": {"a": 4.332, "b": 11.271, "c": 10.79}, "sites": [["Ca", "8f", 0, 0.1453, 0.0713], ["Np", "4c", 0, 0.8263, 0.25], ["O", "4c", 0, 0.2828, 0.25], ["O", "8f", 0, 0.0508, 0.6205], ["O", "8f", 0, 0.2892, 0.6033]], "relaxed_in": "r²SCAN", "before_relaxation": {"source": "a calculated one from the Alexandria database", "space_group": "Cmcm", "cell": {"a": 4.351, "b": 11.37, "c": 10.897}, "sites": [["Ca", "8f", 0, 0.1447, 0.0707], ["Np", "4c", 0, 0.8259, 0.25], ["O", "4c", 0, 0.2841, 0.25], ["O", "8f", 0, 0.0509, 0.6208], ["O", "8f", 0, 0.2898, 0.6038]]}}, "values": {"formation_energy_eV_per_atom": -3.272, "energy_above_hull_meV_per_atom": 30, "cohesive_energy_eV_per_atom": 6.11, "band_gap_eV": 1.83, "gap_is_direct": false, "least_direct_gap_eV": 1.87, "density_g_per_cm3": 5.01, "volume_Å3_per_atom": 16.46, "magnetic_order": "antiferromagnetic", "kind_of_order_is_decided_in_this_method": false, "net_moment_μB_per_formula_unit": 0.0, "formation_energy_with_spin_orbit_eV_per_atom": -3.306, "band_gap_with_spin_orbit_eV": 1.48, "dimensions_of_bonding": 3, "is_polar": false, "nearest_neighbours_Å": {"Np–O": 1.97, "Ca–O": 2.27}, "neighbours": {"Ca": "6 O at 2.27 to 2.49 Å", "Np": "6 O (2 at 1.97, 2 at 2.05 and 2 at 2.22 Å) [NpO₆ octahedron, uneven bonds, angles 82 to 101°]", "O1": "2 Np at 2.22 Å (154° apart) and 2 Ca at 2.47 Å", "O2": "1 Np at 1.97 Å and 2 Ca at 2.27 and 2.33 Å", "O3": "1 Np at 2.05 Å and 3 Ca (2 at 2.31 and 1 at 2.49 Å)"}, "shortest_distances_of_other_pairs_Å": {"Ca–Np": 3.48, "Ca–Ca": 3.55}, "lowest_mixture_of_other_formulas": [{"formula": "Ca3NpO6", "space_group": "R-3", "share_of_atoms": 0.625, "formation_energy_eV_per_atom": -3.33, "structure_is_by_analogy": true}, {"formula": "CaNpO4", "space_group": "P2_1/c", "share_of_atoms": 0.375, "formation_energy_eV_per_atom": -3.252, "structure_is_from": "Alexandria"}], "energy_above_that_mixture_meV_per_atom": 29}, "notes_on_the_results": {"notes": ["Through its 6 O, Ca shares edges with 3 Ca and 3 Np, and corners with 3 Ca (Ca–O–Ca 102 to 139°) and 1 Np. Through its 6 O, Np shares edges with 6 Ca, and corners with 2 Ca and 2 Np (Np–O–Np 154°).", "The crystal lies 30 meV per atom above another structure of this formula, one built by analogy in space group P2_1/c. That structure has a formation energy of −3.302 eV per atom and 14.4 Å³ per atom, and is listed with 32 atoms in its primitive cell. On its own mesh of k-points, that structure's gap is 1.9 eV in r²SCAN (a full calculation may find another magnetic order, and a gap that differs by about 1 eV).", "The magnetic order is undecided, since the lowest states are too close to rank with confidence.", "The band gap is indirect, from the zone-boundary point k = (0.5, 0.5, 0.5) to a point near k = (0.28, 0, 0.5). The least direct gap lies at a point near k = (0.31, 0.08, 0.5). r²SCAN puts the filled 5f levels of neptunium too high and the empty ones too low, so the real gap may be much wider than r²SCAN's, as it was by 1.5 to 2 eV in our tests of three dioxides. Here k is in the reciprocal axes of the conventional cell."]}, "run_times": {"relaxation_and_ground_state": ["The learned potential PET-OMat, first guess at the structure, which DFT may not use (16 atoms): 12 s on 4 vCPUs (AMD EPYC).", "r²SCAN single point, 12 runs: from 8 s (16 atoms, 24 k-points, light settings) to 47 s (32 atoms, 12 k-points, spin-polarised, light settings) on 4 vCPUs (Intel Xeon), summing to 5.8 min.", "r²SCAN single point, 16 runs (spin-polarised): from 7 s (32 atoms, 15 k-points, light settings) to 3.3 min (64 atoms, 16 k-points, light settings) on 16 vCPUs, summing to 13 min.", "r²SCAN relaxation (16 atoms, 48 k-points, spin-polarised, 8 steps): 63 s on 16 vCPUs (Intel Xeon).", "r²SCAN single point with band energies, 2 runs (16 atoms, 180 k-points, spin-polarised): 48 s (bands at 33 k-points) and 79 s (bands at 52 k-points) on 16 vCPUs (Intel Xeon).", "r²SCAN single point with band energies (16 atoms, 24 k-points, bands at 13 k-points, spin-polarised): 72 s on 4 vCPUs (Intel Xeon).", "r²SCAN+SOC single point with band energies, 2 runs (16 atoms, 24 k-points): 1.8 min (bands at 13 k-points) and 15 min (with a search for the band edges over many further k-points) on 16 vCPUs (Intel Xeon).", "Together these used 9.2 vCPU-hours."]}}